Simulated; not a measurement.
{"formula": "Hf6FeGe2", "space_group": "P-62m", "property": "electric field gradients and quadrupole couplings", "method": {"name": "r²SCAN", "program": "dft", "known_error": "In our tests on 74 crystals, none a known magnet or with a U, 83 quadrupole couplings lay typically 10% from the measured ones, but small ones can be far off, and in four salts with nearly degenerate d orbitals Fe's Mössbauer splittings were mostly 1.6 to 3 times too large."}, "notes": ["The gradients are for atoms at rest. Vzz is the tensor's principal value of largest size. A coupling is the size of eQVzz/h, for the isotope's tabulated quadrupole moment Q (Stone, IAEA, INDC(NDS)-0833, 2021). A site's number counts its element's sites in the structure's order.", "Spin–orbit coupling is left out, which can move the gradients at and beside Hf. In our tests it moved some heavy elements' by next to nothing, and Bi's in Bi₂Se₃ by over half.", "The gradients are those of the magnetic state, whose order, uneven filling of the orbitals or slight distortion can give a site a gradient or an asymmetry that the structure's symmetry forbids. Where it makes a site's atoms differ, the largest is given. An NQR line leaves out the hyperfine field of that order, which would split it.", "The remaining notes are on the crystal's structure and ground state.", "r²SCAN puts the magnetic metals Cr, Fe and Co too low in energy beside many of their compounds, so one that has been made can seem unstable, most of all where that element is among its competing phases.", "r²SCAN can give a metal moments that are too large, or that the real one lacks, and can choose the wrong order."], "caution": "Some of these results are doubtful; see the notes after them.", "values": {"sites": {"Hf1": {"Vzz_1e21_V_per_m2": -11.1, "asymmetry": 0.8, "isotope": "177Hf", "quadrupole_coupling_size_MHz": 904, "highest_NQR_line_MHz": 181}, "Hf2": {"Vzz_1e21_V_per_m2": -5.68, "asymmetry": 0.68, "isotope": "177Hf", "quadrupole_coupling_size_MHz": 462, "highest_NQR_line_MHz": 94.2}, "Fe": {"Vzz_1e21_V_per_m2": 2.65, "asymmetry": 0.0}, "Ge": {"Vzz_1e21_V_per_m2": 2.87, "asymmetry": 0.0, "Vzz_axis": "along c", "isotope": "73Ge", "quadrupole_coupling_size_MHz": 13.6, "highest_NQR_line_MHz": 2.27}}}, "structure": {"cell": {"a": 7.398, "c": 3.627}, "sites": [["Hf", "3f", 0.4061, 0, 0], ["Hf", "3g", 0.7519, 0, 0.5], ["Fe", "1a", 0, 0, 0], ["Ge", "2d", "1/3", "2/3", 0.5]], "relaxed_in": "r²SCAN", "starting_structure": "a calculated one from the Alexandria database"}, "ground_state": {"method": "r²SCAN", "program": "dft", "energy_above_hull_meV_per_atom": 66, "magnetic_order": "ferromagnetic"}, "notes_on_the_results": {"notes": ["By Löwdin's projections, Ge's p orbital along the axis of Vzz holds 1.04 electrons, and the two across it 1.11 each on average. These counts move charge from anions to cations, so they compare only between sites with like neighbours, and to about 0.03 electron. In our tests an imbalance of under 0.2 electron followed the gradient poorly.", "At Hf1, Hf2 and Fe, a coarser mesh of k-points may change the gradient by up to a quarter, or by 0.04 × 10²¹ V/m² where it is small."]}, "run_times": {"this_property": ["r²SCAN single point with electric field gradients, 2 runs (9 atoms, spin-polarised): 1.7 min (1,458 k-points) and 1.9 min (2,783 k-points) on 16 vCPUs (AMD EPYC).", "r²SCAN single point (9 atoms, 672 k-points, spin-polarised): 4.7 min on 4 vCPUs (Intel Xeon).", "Together these used 76 vCPU-minutes."]}}